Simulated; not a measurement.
{"formula": "ZnGa4As4S", "space_group": "R3m", "property": "vacancy", "of": {"defect": "As vacancy", "site": ["As", "3a", 0, 0, 0.9505], "ends_as": "Zn on As's site beside a vacancy of Zn", "charge": 0}, "method": {"name": "r²SCAN supercell, relaxed in a fixed cell", "program": "dft", "known_error": "In 25 pure metals the vacancy's energy was 0.3 eV from the measured one on average and up to 1.1 eV off, and five vacancies other than O's in compounds with a gap were 0.2 to 1.1 eV too low; no alloy or metallic compound was checked, and of magnetic compounds only two oxides, whose O vacancies were 0.3 and 0.9 eV too high."}, "notes": ["It is in a supercell of 70 atoms that repeats every 10.5 Å.", "In the compound the chemical potential of As is at most its element's, and wherever it is lower, the vacancy costs less by as much.", "Only the neutral defect was calculated, though in a crystal with a gap a charged one may cost less.", "An element's sites are numbered in the order in which the structure lists them."], "values": {"formation_energy_with_its_atom_put_in_its_element_eV": 3.5, "the_same_with_no_atom_moved_eV": 4.18, "element_as": "black As (space group Cmce, not its usual form)", "change_of_net_moment_muB": null}, "structure": {"cell": {"a": 3.977, "c": 48.6}, "sites": [["Zn", "3a", 0, 0, 0], ["Ga", "3a", 0, 0, 0.1994], ["Ga", "3a", 0, 0, 0.3978], ["Ga", "3a", 0, 0, 0.6003], ["Ga", "3a", 0, 0, 0.7985], ["As", "3a", 0, 0, 0.1486], ["As", "3a", 0, 0, 0.5496], ["As", "3a", 0, 0, 0.7477], ["As", "3a", 0, 0, 0.9505], ["S", "3a", 0, 0, 0.3501]], "relaxed_in": "r²SCAN", "starting_structure": "a calculated one, made by putting other elements into a structure from the Materials Project or the Crystallography Open Database and relaxing it with the learned potential PET-OMat"}, "ground_state": {"method": "r²SCAN", "program": "dft", "energy_above_hull_meV_per_atom": 22, "magnetic_order": "none"}, "notes_on_the_results": {"notes": ["Of the sites that DFT relaxed, the cheapest is As4. The energy with no atom moved is rough, since it adds the gain by relaxing as found on the relaxation's coarser k-points. In the unrelaxed cell, electrons or holes crowd the bands, for which our own rough estimate has taken 0.19 eV off. Without such corrections, relaxing gains 0.86 eV.", "Relaxing moves the nearest atoms: 1 Zn by 2.30 Å inwards; 3 Ga by 0.10 to 0.24 Å outwards. One Zn atom moves into the empty site and leaves its own, so the defect is an antisite beside a vacancy of Zn. The distances that shorten by 0.4 Å or more, to under 3.6 Å, are 2 Ga–Zn from 3.96 to 2.48 Å and 1 Ga–Zn from 3.96 to 2.74 Å.", "It has no moment in this cell, where both spins share an odd number of electrons equally, though a lone vacancy would have at least one unpaired. The crystal's gap in r²SCAN is 1.04 eV, and the vacancy leaves 1.0 electrons in it, about 0.3 eV above the valence band (from 0.1 to 0.6 eV in this cell), and 3.0 empty states in it, about 0.5 eV above the valence band (from 0.1 to 0.9 eV in this cell).", "The final run's finer k-points raised the vacancy's energy by 0.12 eV, which is included. A learned potential (PET-OMat) gave DFT its first guesses. It also pushed the atoms around this vacancy to look for other minima, and the lowest that it reached in that way led DFT to the form that counts. Such a search can miss a still lower one. Also relaxed: As2, 0.14 eV higher (its largest move is Ga's 0.51 Å, its shortest new contact is Ga–Ga at 3.00 Å and its highest filled level lies about 0.6 eV above the valence band); As1, 0.15 eV higher (its largest move is Ga's 0.51 Å, its shortest new contact is Ga–Ga at 3.00 Å and its highest filled level lies about 0.4 eV above the valence band); As3 from its first guess, 0.19 eV higher (its largest move is Ga's 0.58 Å, its shortest new contact is Ga–Ga at 2.94 Å and its highest filled level lies about 0.3 eV above the valence band); As3 from a pushed guess, 0.30 eV higher; As4 from its first guess, 0.38 eV higher.", "The remaining notes are on the crystal's structure and ground state.", "At its size, the gap in r²SCAN is typically 20 to 40% too narrow, by our tests, and can be under half the real one."]}, "run_times": {"this_property": ["The learned potential PET-OMat, relaxations of a supercell with a vacancy (69 atoms, 4 defect positions): 65 s on 16 vCPUs (AMD EPYC).", "r²SCAN relaxation in a fixed cell, 19 runs (4 k-points): from 34 s (70 atoms, 5 steps) to 91 s (69 atoms, 15 steps) on 16 vCPUs (AMD EPYC), summing to 18 min.", "r²SCAN single point, 27 runs (69 atoms): from 20 s (4 k-points) to 1.8 min (12 k-points, spin-polarised) on 16 vCPUs (AMD EPYC), summing to 21 min.", "r²SCAN single point, 2 runs (10 atoms): 10 s (28 k-points) and 20 s (84 k-points) on 4 vCPUs (AMD EPYC).", "Together these used 11 vCPU-hours.", "Its runs, timed or not, include those on the perfect crystal, but not any shared ones behind its element's energy."]}}